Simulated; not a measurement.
{"material": "amorphous SiO₂/largely crystalline HfO₂ with an oxide layer of 50% Ba and 50% Y", "family": "dipole layers between amorphous silica and largely crystalline hafnia", "design": {"dopant": "Y", "codopant": "Ba", "share": 50}, "added_cations_1e14_per_cm2": {"Ba": 3.63, "Y": 3.63}, "method": "Learned potentials made this structure. NEP89 quenched the two films, and PET-MAD relaxed them, and then, with every mass set to 25 u, melted the middle of the stack at 5000 K, held it at 3200 K for 4.5 ps, cooled it to 1400 K in 9 ps and then to 100 K, and relaxed it. r²SCAN at 500 eV (PAW, Γ point, dipole correction) then relaxed it for up to 12 steps, towards 0.12 eV/Å. Atoms tagged 0 stayed where the potentials put them, and those tagged 2 moved as one body. The undoped stacks' and crystalline oxides' values were calculated beforehand in the DFT code, with the same PAW files. A threshold shift is the vacuum step of a blank, which is the same stack with a layer of HfO₂, less this stack's.", "check_against_measurements": "This method missed its check: for six elements, differences between mean shifts were 0.32 V off, where 0.25 was allowed and predicting no change gives 0.44. That supports a large change's direction, and not its size. The other quantities are unchecked. No measured shift was compared for Ba. Measured with Y alone, in other stacks: −0.14 V for 0.1 nm of its oxide, and −0.22 V for 0.7 nm (Zheng et al., IEEE Transactions on Electron Devices, 2022).", "limits": "There is no silicon channel, gate metal or fixed charge, and the layer was put at the interface by hand. The potentials have no explicit long-range electrostatics. PET-MAD's energies favour large dipoles more than r²SCAN's do, so it probably exaggerates differences between layers. The slab's free faces can set its gap. The melt's height is fixed by an assumed volume for each oxide, which the added thickness mostly repeats.", "note": "This is one small glass. Its step scatters from glass to glass by 0.6 to 1.2 V, depending on the layer, so only the mean of many is a prediction. A state's shares are as the DFT code divides it among the atoms, and another division would give other shares.", "zero_of_the_shifts": "The blank only adds HfO₂ to HfO₂, which should shift nothing, yet its vacuum step lies 0.26 ± 0.05 V from that of the stack with no layer, for an unknown cause. So the zero of these shifts is unsure by about that much, and those from the blank were mostly more negative than the measured ones.", "threshold_shift_of_all_cells_V": {"mean": -1.091, "standard_error": 0.063, "cells": 128, "mean_from_the_stack_with_no_layer": -0.827}, "r2SCAN": {"vacuum_step_hafnia_less_silica_eV": -1.038, "slab_gap_eV": 4.163, "highest_filled_state_shares": {"O": 0.89, "Si": 0.05, "Hf": 0.0, "Y": 0.0, "Ba": 0.06}, "lowest_empty_state_shares": {"O": 0.39, "Si": 0.0, "Hf": 0.61, "Y": 0.0, "Ba": 0.0}, "threshold_shift_V": -0.584, "largest_force_left_eV_per_angstrom": 0.112, "dopants": {"Ba": {"effective_coordination_number": 4.96, "oxygen_bond_angstrom": 2.661, "share_of_its_oxygens_on_Si": 0.48, "share_of_its_oxygens_on_Hf": 0.48}, "Y": {"effective_coordination_number": 4.54, "oxygen_bond_angstrom": 2.212, "share_of_its_oxygens_on_Si": 0.39, "share_of_its_oxygens_on_Hf": 0.56}}, "Si_O_Si_bridges": 43, "oxygens_on_one_Si": 10, "O_O_bonds": 0}, "structure_from_the_learned_potentials": {"cell_angstrom": [10.5, 10.5, 29.0], "elements": "O Si O Si O O O Si Si Si Si O O O O O O O Si O O O O O O O O Si Si O O O Si Si Si Si O O O O O Si O Si Si O O Si O O O Si Si Si O O Si O O O O O O O O O O Si Si O O Si O O O O Hf O Hf O Hf O O O O O O O Hf O O O O Hf O Hf Hf Hf Hf Hf O O O O O O O O Hf Hf O O O O O O O O Hf Hf O O Hf O Hf O O Hf O Hf O Hf O O Hf O Hf O Hf Hf O Hf O O Y O O O Ba Y O O Ba O Ba O Y O Y O O Ba", "tags": "111000110111011110001100110111010010110011110001111000000001000001000001122112111111121221121221221122221211112111222112122222222112112122121122111111111111111111", "positions_angstrom": [[7.149, 4.664, 13.258], [3.158, 5.751, 13.584], [6.265, 2.575, 9.587], [8.991, 2.382, 6.2], [5.299, 9.043, 7.099], [9.316, 6.219, 5.114], [2.32, 4.782, 14.526], [8.775, 0.774, 11.732], [4.609, 7.704, 7.682], [1.614, 5.055, 11.1], [5.166, 2.298, 10.824], [2.153, 0.019, 13.2], [9.418, 9.768, 7.462], [10.406, 0.726, 11.751], [6.927, 5.531, 9.457], [2.945, 5.443, 12.013], [4.344, 5.16, 9.358], [3.86, 3.095, 7.988], [1.38, 1.75, 6.559], [6.755, 5.609, 5.107], [0.61, 4.2, 11.935], [4.977, 7.605, 9.312], [10.026, 8.776, 5.113], [5.055, 3.831, 5.848], [5.238, 3.636, 11.76], [8.403, 1.247, 10.152], [8.08, 2.36, 7.554], [5.497, 6.108, 9.874], [0.08, 7.732, 11.021], [9.222, 7.389, 11.881], [10.437, 7.407, 7.312], [5.541, 0.981, 11.617], [5.292, 5.45, 5.78], [2.692, 6.386, 6.131], [2.794, 1.099, 9.306], [8.342, 5.941, 8.74], [5.629, 6.225, 11.499], [9.581, 5.54, 9.582], [0.071, 2.704, 6.473], [8.96, 0.892, 5.496], [2.005, 4.344, 9.663], [1.298, 10.417, 11.828], [1.138, 6.59, 10.759], [8.522, 8.435, 12.986], [9.948, 10.167, 5.964], [8.339, 5.241, 7.299], [8.464, 3.611, 5.281], [7.398, 1.624, 8.886], [8.182, 9.779, 12.058], [2.079, 0.148, 10.423], [4.775, 5.437, 13.809], [4.161, 2.634, 6.466], [5.199, 0.071, 7.614], [8.218, 5.172, 5.68], [0.951, 0.298, 5.961], [2.693, 2.35, 5.794], [10.4, 7.28, 5.681], [2.547, 5.174, 7.224], [3.906, 0.121, 8.593], [10.309, 8.662, 9.718], [8.208, 7.57, 8.581], [5.4, 6.366, 7.147], [3.919, 6.022, 5.097], [6.625, 0.3, 8.322], [1.715, 1.569, 8.123], [3.629, 2.151, 10.242], [4.995, 1.237, 6.488], [9.597, 8.398, 8.312], [3.162, 4.442, 8.552], [3.12, 7.67, 7.025], [1.366, 6.71, 5.28], [5.732, 4.943, 12.576], [5.212, 4.492, 18.201], [1.742, 9.743, 23.899], [1.744, 6.246, 23.903], [0.007, 4.384, 18.154], [3.898, 4.502, 19.75], [1.741, 2.743, 23.899], [1.037, 4.422, 15.983], [7.691, 7.921, 18.083], [4.136, 1.155, 19.777], [6.891, 2.506, 16.268], [1.68, 2.621, 16.587], [0.025, 6.208, 20.161], [5.342, 1.194, 18.149], [4.148, 4.496, 21.889], [5.374, 9.48, 15.952], [9.397, 4.501, 21.888], [2.893, 7.994, 23.474], [4.937, 9.731, 20.103], [0.049, 9.738, 20.217], [9.401, 7.993, 21.89], [2.327, 8.253, 18.746], [2.89, 0.994, 23.472], [6.668, 0.996, 22.086], [1.322, 6.347, 18.595], [0.307, 9.744, 22.37], [5.558, 6.245, 22.374], [3.969, 7.834, 19.824], [9.012, 8.085, 19.691], [9.394, 1.0, 21.887], [1.422, 4.496, 22.085], [9.434, 9.748, 23.838], [9.432, 2.748, 23.839], [8.026, 6.265, 19.944], [9.435, 6.245, 23.845], [9.641, 8.604, 14.154], [5.026, 7.721, 18.166], [1.092, 9.76, 18.123], [9.143, 4.502, 19.659], [6.672, 4.497, 22.083], [1.589, 9.729, 16.215], [0.028, 2.769, 20.249], [5.312, 6.209, 20.231], [4.144, 0.995, 21.889], [6.995, 6.245, 23.902], [4.185, 9.746, 23.847], [3.133, 7.344, 14.021], [6.538, 2.96, 18.144], [8.139, 0.996, 23.471], [2.438, 4.576, 18.243], [4.185, 6.243, 23.843], [8.144, 7.994, 23.473], [1.427, 7.995, 22.083], [2.89, 4.493, 23.473], [6.991, 2.747, 23.9], [6.675, 7.994, 22.085], [5.554, 2.746, 22.373], [6.993, 9.744, 23.9], [9.257, 0.96, 19.822], [2.82, 2.756, 19.982], [5.555, 9.744, 22.374], [7.976, 9.954, 19.551], [1.087, 6.352, 16.542], [0.305, 2.746, 22.37], [2.779, 6.196, 20.092], [8.142, 4.496, 23.473], [1.419, 0.995, 22.082], [1.348, 2.69, 18.577], [0.307, 6.246, 22.373], [5.347, 2.798, 20.226], [6.521, 6.221, 18.4], [4.15, 8.001, 21.892], [4.181, 2.745, 23.842], [1.366, 8.735, 14.356], [7.081, 7.966, 13.571], [2.559, 0.665, 18.576], [7.815, 4.625, 18.081], [8.836, 4.042, 11.287], [8.03, 3.162, 14.616], [8.05, 2.56, 19.483], [6.502, 6.296, 16.34], [3.643, 0.998, 15.828], [10.446, 1.028, 18.211], [8.983, 6.826, 16.029], [10.329, 8.042, 18.172], [6.2, 9.575, 17.988], [9.753, 4.282, 15.204], [5.436, 7.526, 15.097], [8.336, 1.836, 12.851], [0.916, 8.801, 11.976], [5.224, 9.178, 11.714]]}, "structure_after_r2SCAN": {"cell_angstrom": [10.5, 10.5, 29.0], "elements": "O Si O Si O O O Si Si Si Si O O O O O O O Si O O O O O O O O Si Si O O O Si Si Si Si O O O O O Si O Si Si O O Si O O O Si Si Si O O Si O O O O O O O O O O Si Si O O Si O O O O Hf O Hf O Hf O O O O O O O Hf O O O O Hf O Hf Hf Hf Hf Hf O O O O O O O O Hf Hf O O O O O O O O Hf Hf O O Hf O Hf O O Hf O Hf O Hf O O Hf O Hf O Hf Hf O Hf O O Y O O O Ba Y O O Ba O Ba O Y O Y O O Ba", "tags": "111000110111011110001100110111010010110011110001111000000001000001000001122112111111121221121221221122221211112111222112122222222112112122121122111111111111111111", "positions_angstrom": [[7.045, 4.639, 13.292], [3.049, 5.698, 13.419], [6.225, 2.579, 9.54], [8.991, 2.382, 6.2], [5.299, 9.043, 7.099], [9.316, 6.219, 5.114], [2.16, 4.76, 14.344], [8.758, 0.765, 11.636], [4.609, 7.704, 7.682], [1.538, 4.972, 11.029], [5.148, 2.276, 10.781], [2.216, -0.076, 13.062], [9.418, 9.768, 7.462], [10.392, 0.704, 11.711], [6.918, 5.55, 9.452], [2.915, 5.328, 11.862], [4.334, 5.154, 9.358], [3.86, 3.095, 7.988], [1.38, 1.75, 6.559], [6.755, 5.609, 5.107], [0.59, 4.054, 11.86], [4.945, 7.599, 9.308], [10.026, 8.776, 5.113], [5.055, 3.831, 5.848], [5.209, 3.596, 11.735], [8.428, 1.303, 10.087], [8.08, 2.36, 7.554], [5.484, 6.108, 9.877], [-0.03, 7.676, 11.015], [9.052, 7.348, 11.776], [10.437, 7.407, 7.312], [5.553, 0.954, 11.541], [5.292, 5.45, 5.78], [2.692, 6.386, 6.131], [2.762, 1.069, 9.303], [8.342, 5.941, 8.74], [5.581, 6.197, 11.494], [9.573, 5.531, 9.587], [0.071, 2.704, 6.473], [8.96, 0.892, 5.496], [1.948, 4.322, 9.584], [1.242, 10.334, 11.788], [1.044, 6.53, 10.84], [8.298, 8.456, 12.802], [9.948, 10.167, 5.964], [8.339, 5.241, 7.299], [8.464, 3.611, 5.281], [7.383, 1.638, 8.866], [8.139, 9.781, 11.847], [2.054, 0.045, 10.37], [4.627, 5.378, 13.735], [4.161, 2.634, 6.466], [5.199, 0.071, 7.614], [8.218, 5.172, 5.68], [0.951, 0.298, 5.961], [2.693, 2.35, 5.794], [10.4, 7.28, 5.681], [2.547, 5.174, 7.224], [3.906, 0.121, 8.593], [10.324, 8.629, 9.706], [8.208, 7.57, 8.581], [5.4, 6.366, 7.147], [3.919, 6.022, 5.097], [6.625, 0.3, 8.322], [1.715, 1.569, 8.123], [3.583, 2.117, 10.25], [4.995, 1.237, 6.488], [9.597, 8.398, 8.312], [3.162, 4.442, 8.552], [3.12, 7.67, 7.025], [1.366, 6.71, 5.28], [5.651, 4.916, 12.565], [4.57, 4.755, 17.755], [1.026, 10.034, 23.442], [1.028, 6.537, 23.447], [-0.62, 4.789, 17.723], [3.233, 4.79, 19.263], [1.025, 3.034, 23.443], [0.744, 4.672, 15.687], [7.041, 8.194, 17.648], [3.44, 1.433, 19.33], [6.608, 2.483, 16.116], [1.092, 2.783, 16.226], [-0.649, 6.533, 19.726], [4.596, 1.489, 17.685], [3.432, 4.787, 21.433], [4.849, 9.763, 15.469], [8.681, 4.792, 21.432], [2.177, 8.285, 23.018], [4.259, 10.023, 19.65], [-0.665, 10.019, 19.754], [8.685, 8.284, 21.433], [1.653, 8.574, 18.355], [2.174, 1.285, 23.015], [5.952, 1.287, 21.63], [0.657, 6.66, 18.157], [-0.409, 10.035, 21.913], [4.842, 6.536, 21.917], [3.314, 8.14, 19.356], [8.342, 8.356, 19.229], [8.678, 1.291, 21.43], [0.706, 4.787, 21.628], [8.718, 10.039, 23.381], [8.716, 3.039, 23.383], [7.352, 6.549, 19.526], [8.719, 6.536, 23.389], [9.342, 8.578, 14.033], [4.379, 8.027, 17.702], [0.391, 10.035, 17.717], [8.493, 4.804, 19.23], [5.956, 4.788, 21.627], [1.065, 9.973, 15.879], [-0.659, 3.056, 19.787], [4.614, 6.496, 19.78], [3.428, 1.286, 21.433], [6.279, 6.536, 23.446], [3.469, 10.037, 23.391], [2.933, 7.296, 13.784], [5.896, 3.202, 17.798], [7.423, 1.287, 23.015], [1.789, 4.872, 17.683], [3.469, 6.534, 23.386], [7.428, 8.286, 23.017], [0.711, 8.286, 21.627], [2.174, 4.784, 23.017], [6.275, 3.038, 23.444], [5.959, 8.285, 21.629], [4.838, 3.038, 21.917], [6.277, 10.035, 23.443], [8.543, 1.24, 19.375], [2.148, 3.081, 19.521], [4.839, 10.035, 21.918], [7.284, 10.25, 19.087], [0.676, 6.743, 15.978], [-0.411, 3.037, 21.914], [2.1, 6.471, 19.585], [7.426, 4.787, 23.016], [0.703, 1.286, 21.626], [0.669, 2.889, 18.172], [-0.409, 6.537, 21.917], [4.661, 3.08, 19.773], [5.861, 6.504, 17.994], [3.434, 8.292, 21.436], [3.465, 3.036, 23.385], [1.015, 8.476, 14.412], [6.821, 8.049, 13.329], [1.768, 0.942, 18.308], [7.166, 4.882, 17.677], [8.777, 4.082, 11.346], [7.901, 3.014, 14.543], [7.359, 2.867, 19.162], [5.902, 6.495, 15.982], [3.008, 1.236, 15.235], [9.718, 1.309, 17.74], [8.37, 6.706, 15.646], [9.686, 8.267, 17.707], [5.576, 9.898, 17.508], [9.484, 4.421, 14.859], [5.026, 7.791, 14.718], [8.29, 1.805, 12.76], [0.77, 8.75, 11.995], [4.676, 9.285, 11.57]]}, "run_times": ["melt and quench of 2 cells with the learned potential PET-MAD, 64 runs (162 atoms): 2,029 to 4,530 s each on 4 vCPUs (AMD EPYC, Intel Xeon).", "r²SCAN relaxation, 128 runs (162 atoms): 105 to 1,453 s each on 16 vCPUs (AMD EPYC, Intel Xeon).", "HSE06 single point, 4 runs (162 atoms): 361 to 460 s each on 16 vCPUs (AMD EPYC)."]}